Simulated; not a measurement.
{"formula": "Nb2Ir2InSb", "space_group": "I-42d", "property": "band gap", "method": {"name": "HSE06, without phonons or spin–orbit coupling, but for the values that name the coupling", "program": "dft", "known_error": "In our tests on nine compounds of Pd, Pt or Ir without moments, none an oxide, fluoride or chloride, HSE06 missed the measured gap by 0.3 eV on average, either way."}, "notes": ["In our tests on eight semiconductors of Ru or Ir, HSE06's gaps were 0.3 eV wider than measured on average, and r²SCAN's were the nearer in six.", "The change that spin–orbit coupling makes to the gap is from HSE06 made self-consistent with it."], "values": {"band_gap_eV": 0.97, "gap_type": "direct", "valence_top_at": "Γ", "conduction_bottom_at": "Γ", "least_direct_gap_eV": 0.97, "band_gap_with_spin_orbit_eV": 1.0, "least_direct_gap_with_spin_orbit_eV": 1.0}, "structure": {"cell": {"a": 6.198, "c": 12.418}, "sites": [["Nb", "8c", 0, 0, 0.2465], ["Ir", "8d", 0.2589, 0.25, 0.125], ["In", "4a", 0, 0, 0], ["Sb", "4b", 0, 0, 0.5]], "relaxed_in": "r²SCAN", "starting_structure": "a calculated one from the Open Quantum Materials Database"}, "ground_state": {"method": "r²SCAN", "program": "dft", "energy_above_hull_meV_per_atom": 0, "band_gap_eV": 0.54, "band_gap_with_spin_orbit_eV": 0.56, "magnetic_order": "none"}, "run_times": {"this_property": ["HSE06 single point with band energies (12 atoms, 75 k-points, bands at 4 k-points): 1.8 min on 16 vCPUs (AMD EPYC).", "HSE06 single point (12 atoms, 16 k-points): 13 s on 16 vCPUs (AMD EPYC).", "HSE06+SOC single point (12 atoms, 16 k-points): 86 s on 16 vCPUs (AMD EPYC).", "Together these used 55 vCPU-minutes."]}}